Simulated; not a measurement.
{"formula": "BaPdPtAs2", "space_group": "I4/mmm", "property": "optical response and colour of a metal", "method": {"name": "r²SCAN", "program": "dft", "known_error": "In our tests on 21 metals, its reflectance near 633 nm missed the measured one by 4 percentage points in the median, but by 19 to 28 in copper, TiN and AuAl₂, and in an earlier test by 38 in VN."}, "notes": ["The spectrum is that of independent particles, without local fields or spin–orbit coupling. The free electrons' damping isn't calculated, but taken as 0.1 eV. The transitions between bands are smeared by 0.1 eV, and their lifetimes, which would smooth peaks and dips, are left out.", "A reflectance is a flat surface's at normal incidence, and the colour is that of its mirror reflection in daylight. They and ε are means over polarisations. The film is free-standing and has that mean ε, and the sunlight is AM1.5G. The sphere is far smaller than the wavelength, and a value for a range is a mean over photon energy.", "The lowest plasmon is taken as the first energy at which ε₁ rises through zero with an ε₂ under 2, or under 5 if that zero is sharp. The strongest peak of energy loss can lie far higher. Over 8 eV ε₁ often grazes zero, so the plasmon can be many eV wide, and another zero could have counted. Its energy hasn't been tested against measurement."], "values": {"unscreened_plasma_energy_of_free_electrons_eV": 3.88, "least_unscreened_plasma_energy_over_polarisations_eV": 1.92, "polarisation_of_plasmon_and_onset": "across c", "lowest_plasmon_eV": 12.8, "interband_onset_eV": null, "reflectance_percent": {"450 nm": 42, "550 nm": 43, "633 nm": 49, "650 nm": 49}, "permittivity_at_633_nm": {"ε1": -0.89, "ε2": 13}, "interband_ε2": {"0.5 eV": 30, "0.75 eV": 25, "1 eV": 21, "1.25 eV": 21, "1.5 eV": 17, "2 eV": 13, "3 eV": 8.7, "5 eV": 7.2}, "plasmonic_quality_−ε1/ε2_at_633_nm": 0.07, "colour_CIELAB": {"L*": 73, "a*": 3, "b*": 4, "C*": 5}, "sunlight_absorbed_by_an_opaque_piece_percent": 46, "daylight_through_a_10_nm_film_percent": 37, "width_of_hyperbolic_range_eV": 0.0, "absorption_of_a_small_sphere_in_water_um2_per_um3": {"400 to 700 nm": 22, "700 to 1350 nm": 8.0}, "mean_interband_ε2_from_800_to_2500_nm": 22}, "structure": {"cell": {"a": 4.545, "c": 20.469}, "sites": [["Ba", "4e", 0, 0, 0.1236], ["Pd", "4c", 0, 0.5, 0], ["Pt", "4e", 0, 0, 0.3039], ["As", "4d", 0, 0.5, 0.25], ["As", "4e", 0, 0, 0.4315]], "relaxed_in": "r²SCAN", "starting_structure": "a calculated one, made by putting other elements into a structure from the Materials Project or the Crystallography Open Database and relaxing it with the learned potential PET-OMat"}, "ground_state": {"method": "r²SCAN", "program": "dft", "energy_above_hull_meV_per_atom": 10, "magnetic_order": "none"}, "notes_on_the_results": {"notes": ["The free electrons' plasma energy is 3.88 eV (4.6 across c and 1.9 along c). The plasmon is given for light polarised across c, where the crystal conducts best. That polarisation's ε₁ first rises through zero at 1.73 eV, but with an ε₂ of 13 that is too damped to count as a plasmon. The lowest zero that is sharp, or has little loss, is the plasmon at 12.80 eV.", "Up to 8 eV, the mean ε₂ of the transitions between bands has a local peak of 7.4 at 6.5 eV. For light polarised across c, the ε₂ of the transitions between bands is already over 1 at 0.3 eV, the lowest energy that is looked at, so no onset is given. A clear window, in which it stays under 1 just above the plasmon, is looked for only where the plasmon lies under 5 eV.", "At 633 nm, by axis, ε is 0.35 + 14i across c and −3.4 + 12i along c. Depending on the polarisation, it reflects 47% across c and 52% along c, a contrast of 5 points.", "The absorption of a small sphere of it in water has no strong, clear peak between 0.5 and 5 eV, but rises to 50 μm² per μm³ by 5 eV. The sphere's plasmon needs ε₁ near −3.5 and a small ε₂.", "From 6.58 eV to 7.82 eV, ε₁ is negative for one polarisation and positive for another, and that is the widest of several such stretches. But to count as hyperbolic it has to be larger in size than ε₂ in both, and no such range is 0.05 eV wide. Within that stretch it comes nearest at 6.87 eV, where ε is −0.49 + 6.7i across c and 0.40 + 5.6i along c."]}, "run_times": {"this_property": ["r²SCAN single point with independent-particle optics (10 atoms, 392 k-points, 196-point k-mesh for the optics, 168 bands, k·p interpolation between the k-points): 90 s on 4 vCPUs (AMD EPYC)."]}}